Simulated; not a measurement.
{"formula": "La2PtAuAl6", "space_group": "P4mm", "property": "optical response and colour of a metal", "method": {"name": "r²SCAN", "program": "dft", "known_error": "In our tests on 21 metals, its reflectance near 633 nm missed the measured one by 4 percentage points in the median, but by 19 to 28 in copper, TiN and AuAl₂, and in an earlier test by 38 in VN."}, "notes": ["The spectrum is that of independent particles, without local fields or spin–orbit coupling. The free electrons' damping isn't calculated, but taken as 0.1 eV. The transitions between bands are smeared by 0.1 eV, and their lifetimes, which would smooth peaks and dips, are left out.", "A reflectance is a flat surface's at normal incidence, and the colour is that of its mirror reflection in daylight. They and ε are means over polarisations. The film is free-standing and has that mean ε, and the sunlight is AM1.5G. The sphere is far smaller than the wavelength, and a value for a range is a mean over photon energy.", "r²SCAN misplaces the f levels of La, so the transitions from or to them are unreliable.", "The lowest plasmon is taken as the first energy at which ε₁ rises through zero with an ε₂ under 2, or under 5 if that zero is sharp. The strongest peak of energy loss can lie far higher. Over 8 eV ε₁ often grazes zero, so the plasmon can be many eV wide, and another zero could have counted. Its energy hasn't been tested against measurement."], "structure": {"cell": {"a": 4.364, "c": 10.838}, "sites": [["La", "1a", 0, 0, 0], ["La", "1b", 0.5, 0.5, 0.492], ["Pt", "1a", 0, 0, 0.3524], ["Au", "1b", 0.5, 0.5, 0.8563], ["Al", "1a", 0, 0, 0.5797], ["Al", "1b", 0.5, 0.5, 0.0887], ["Al", "2c", 0.5, 0, 0.2406], ["Al", "2c", 0.5, 0, 0.7334]], "relaxed_in": "r²SCAN", "starting_structure": "a guess, made by putting other elements into another crystal's structure, and relaxing or resizing it with learned potentials"}, "values": {"unscreened_plasma_energy_of_free_electrons_eV": 4.02, "least_unscreened_plasma_energy_over_polarisations_eV": 3.49, "polarisation_of_plasmon_and_onset": "across c", "lowest_plasmon_eV": 13.41, "interband_onset_eV": null, "reflectance_percent": {"450 nm": 52, "550 nm": 55, "633 nm": 59, "650 nm": 59}, "permittivity_at_633_nm": {"ε1": -4.9, "ε2": 22}, "interband_ε2": {"0.5 eV": 36, "0.75 eV": 49, "1 eV": 33, "1.25 eV": 28, "1.5 eV": 31, "2 eV": 21, "3 eV": 15, "5 eV": 8.6}, "plasmonic_quality_−ε1/ε2_at_633_nm": 0.22, "colour_CIELAB": {"L*": 79, "a*": 2, "b*": 3, "C*": 4}, "sunlight_absorbed_by_an_opaque_piece_percent": 41, "daylight_through_a_10_nm_film_percent": 24, "width_of_hyperbolic_range_eV": 0.0, "absorption_of_a_small_sphere_in_water_um2_per_um3": {"400 to 700 nm": 15, "700 to 1350 nm": 4.8}, "mean_interband_ε2_from_800_to_2500_nm": 36}, "ground_state": {"method": "r²SCAN", "program": "dft", "energy_above_hull_meV_per_atom": 0, "magnetic_order": "none"}, "notes_on_the_results": {"notes": ["The free electrons' plasma energy is 4.02 eV (4.3 across c and 3.5 along c). The plasmon is given for light polarised across c, where the crystal conducts best. That polarisation's ε₁ first rises through zero at 1.02 eV, but with an ε₂ of 31 that is too damped to count as a plasmon. The lowest zero that is sharp, or has little loss, is the plasmon at 13.41 eV.", "Up to 8 eV, the mean ε₂ of the transitions between bands has a local peak of 49 at 0.8 eV. For light polarised across c, the ε₂ of the transitions between bands is already over 1 at 0.3 eV, the lowest energy that is looked at, so no onset is given. A clear window, in which it stays under 1 just above the plasmon, is looked for only where the plasmon lies under 5 eV.", "At 633 nm, by axis, ε is −6.9 + 25i across c and −1.0 + 16i along c. Depending on the polarisation, it reflects 63% across c and 51% along c, a contrast of 11 points by the unrounded values.", "The absorption of a small sphere of it in water has no strong, clear peak between 0.5 and 5 eV, but rises to 62 μm² per μm³ by 5 eV. The sphere's plasmon needs ε₁ near −3.5 and a small ε₂.", "From 2.07 eV to 2.69 eV, ε₁ is negative for one polarisation and positive for another, and that is the widest of several such stretches. But to count as hyperbolic it has to be larger in size than ε₂ in both, and no such range is 0.05 eV wide. Within that stretch it comes nearest at 2.40 eV, where ε is −4.5 + 16i across c and 2.5 + 16i along c."]}, "run_times": {"this_property": ["r²SCAN single point with independent-particle optics (10 atoms, 294 k-points, 89 empty bands, k·p interpolation between the k-points): 20 min on 4 vCPUs (AMD EPYC)."]}}